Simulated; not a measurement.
{"series": "A molecule breaks one of a surface atom's bonds (the etchant: HCl; the proton's relay: none; the surface: Si(110), with one H on each top Si atom; the site: 1; the atom's end groups at first: Cl; the kind of bond: one to the solid; the earlier steps' gas: HCl)", "what_changes": "the number of earlier steps on that atom, and where an atom has unlike bonds the one that breaks", "about": "These values are gathered from the members' own records, and the series may have further members that aren't given here. A pair of members is compared in the methods that have both. The methods disagree on it if two put it in opposite orders, each by more than any stated margin, and it's otherwise too close to tell if one is within that margin. Signs are counted likewise. A percentage is null where the mean size is within the margin. Agreement between methods doesn't show that they're right.", "quantities": [{"quantity": "the barrier from the lowest earlier minimum on the surface to the saddle, in eV", "methods_and_checks": [{"for": ["0, (*Si)(*SiH)₂SiCl, bond to *Si (a back bond)", "0, (*Si)(*SiH)₂SiCl, bond to *SiH (a chain bond)", "1, (*Si)(*SiH)SiCl₂, bond to *Si (a back bond)", "1, (*Si)(*SiH)SiCl₂, bond to *SiH (a chain bond)"], "about": "Plane-wave PAW DFT on slabs in VASP 6.6.1, with no zero-point terms. A learned potential proposed the structures, r²SCAN+rVV10 converged them, and any other method is a single point on those. Where 17 saddles from the same search were set against experiments, mostly for small molecules on silicon and metals, r²SCAN+rVV10's energy from the gas was off by 0.38 eV on average (70% of their mean size), and too low in 16. Against seven measured activation energies of eliminations from silanes, halodisilanes and germanes in the gas, r²SCAN+rVV10 with zero-point terms was off by 0.18 eV on average (8%), and missed our mark on the changes between like reactions (0.28 eV off, or about 100% of their mean size). On those molecules ωB97M-V (7%) and CCSD(T) (5%) met our marks. The highest step of one atom's removal didn't predict the measured activation energies of eight whole etches of Si and SiO₂, and missed our mark. Three of those, all by halogens or their atoms, had a stage for which no path to a stable product was found, and the other five were off by 0.8 eV on average (about 80%). These checks, and any counts of repeated searches, are from calculations in our DFT code, another code. The quickest 26 of 28 steps that were searched afresh in both codes had the same sort of outcome, though in one a search found only a part of the path. Their r²SCAN+rVV10 barriers and other energies differed by a mean 0.018 eV (under 2%), and by at most 0.05 eV but for two reaction energies (0.13 and 0.28 eV), whose searches probably found different products. The other 2 weren't compared. RPBE has no dispersion term, so can put a state that dispersion binds, as it does a large adsorbed molecule, far too high. The methods' agreement is therefore also counted without it. A value “on a cluster” is a hybrid's on the slab, corrected to the named method on a cluster that is cut from it, and so isn't independent of that hybrid's."}, {"for": ["2, (*Si)SiCl₃, bond to *Si (a back bond)"], "about": "Plane-wave PAW DFT on slabs in VASP 6.6.1, with no zero-point terms. A learned potential proposed the structures, r²SCAN+rVV10 converged them, and any other method is a single point on those. Where 17 saddles from the same search were set against experiments, mostly for small molecules on silicon and metals, r²SCAN+rVV10's energy from the gas was off by 0.38 eV on average (70% of their mean size), and too low in 16. Against seven measured activation energies of eliminations from silanes, halodisilanes and germanes in the gas, r²SCAN+rVV10 with zero-point terms was off by 0.18 eV on average (8%), and missed our mark on the changes between like reactions (0.28 eV off, or about 100% of their mean size). On those molecules ωB97M-V (7%) and CCSD(T) (5%) met our marks. The highest step of one atom's removal didn't predict the measured activation energies of eight whole etches of Si and SiO₂, and missed our mark. Three of those, all by halogens or their atoms, had a stage for which no path to a stable product was found, and the other five were off by 0.8 eV on average (about 80%). These checks, and any counts of repeated searches, are from calculations in our DFT code, another code. The quickest 26 of 28 steps that were searched afresh in both codes had the same sort of outcome, though in one a search found only a part of the path. Their r²SCAN+rVV10 barriers and other energies differed by a mean 0.018 eV (under 2%), and by at most 0.05 eV but for two reaction energies (0.13 and 0.28 eV), whose searches probably found different products. The other 2 weren't compared. RPBE has no dispersion term, so can put a state that dispersion binds, as it does a large adsorbed molecule, far too high. The methods' agreement is therefore also counted without it."}]}, {"quantity": "the largest rise on the whole way from the reactants to the products, any desorption included, in eV", "methods_and_checks": [{"for": ["0, (*Si)(*SiH)₂SiCl, bond to *Si (a back bond)", "0, (*Si)(*SiH)₂SiCl, bond to *SiH (a chain bond)", "1, (*Si)(*SiH)SiCl₂, bond to *Si (a back bond)", "1, (*Si)(*SiH)SiCl₂, bond to *SiH (a chain bond)"], "about": "Plane-wave PAW DFT on slabs in VASP 6.6.1, with no zero-point terms. A learned potential proposed the structures, r²SCAN+rVV10 converged them, and any other method is a single point on those. Where 17 saddles from the same search were set against experiments, mostly for small molecules on silicon and metals, r²SCAN+rVV10's energy from the gas was off by 0.38 eV on average (70% of their mean size), and too low in 16. Against seven measured activation energies of eliminations from silanes, halodisilanes and germanes in the gas, r²SCAN+rVV10 with zero-point terms was off by 0.18 eV on average (8%), and missed our mark on the changes between like reactions (0.28 eV off, or about 100% of their mean size). On those molecules ωB97M-V (7%) and CCSD(T) (5%) met our marks. The highest step of one atom's removal didn't predict the measured activation energies of eight whole etches of Si and SiO₂, and missed our mark. Three of those, all by halogens or their atoms, had a stage for which no path to a stable product was found, and the other five were off by 0.8 eV on average (about 80%). These checks, and any counts of repeated searches, are from calculations in our DFT code, another code. The quickest 26 of 28 steps that were searched afresh in both codes had the same sort of outcome, though in one a search found only a part of the path. Their r²SCAN+rVV10 barriers and other energies differed by a mean 0.018 eV (under 2%), and by at most 0.05 eV but for two reaction energies (0.13 and 0.28 eV), whose searches probably found different products. The other 2 weren't compared. RPBE has no dispersion term, so can put a state that dispersion binds, as it does a large adsorbed molecule, far too high. The methods' agreement is therefore also counted without it. A value “on a cluster” is a hybrid's on the slab, corrected to the named method on a cluster that is cut from it, and so isn't independent of that hybrid's."}, {"for": ["2, (*Si)SiCl₃, bond to *Si (a back bond)"], "about": "Plane-wave PAW DFT on slabs in VASP 6.6.1, with no zero-point terms. A learned potential proposed the structures, r²SCAN+rVV10 converged them, and any other method is a single point on those. Where 17 saddles from the same search were set against experiments, mostly for small molecules on silicon and metals, r²SCAN+rVV10's energy from the gas was off by 0.38 eV on average (70% of their mean size), and too low in 16. Against seven measured activation energies of eliminations from silanes, halodisilanes and germanes in the gas, r²SCAN+rVV10 with zero-point terms was off by 0.18 eV on average (8%), and missed our mark on the changes between like reactions (0.28 eV off, or about 100% of their mean size). On those molecules ωB97M-V (7%) and CCSD(T) (5%) met our marks. The highest step of one atom's removal didn't predict the measured activation energies of eight whole etches of Si and SiO₂, and missed our mark. Three of those, all by halogens or their atoms, had a stage for which no path to a stable product was found, and the other five were off by 0.8 eV on average (about 80%). These checks, and any counts of repeated searches, are from calculations in our DFT code, another code. The quickest 26 of 28 steps that were searched afresh in both codes had the same sort of outcome, though in one a search found only a part of the path. Their r²SCAN+rVV10 barriers and other energies differed by a mean 0.018 eV (under 2%), and by at most 0.05 eV but for two reaction energies (0.13 and 0.28 eV), whose searches probably found different products. The other 2 weren't compared. RPBE has no dispersion term, so can put a state that dispersion binds, as it does a large adsorbed molecule, far too high. The methods' agreement is therefore also counted without it."}]}, {"quantity": "the saddle's energy from the gas, in eV", "methods_and_checks": [{"for": ["0, (*Si)(*SiH)₂SiCl, bond to *Si (a back bond)", "0, (*Si)(*SiH)₂SiCl, bond to *SiH (a chain bond)", "1, (*Si)(*SiH)SiCl₂, bond to *Si (a back bond)", "1, (*Si)(*SiH)SiCl₂, bond to *SiH (a chain bond)"], "about": "Plane-wave PAW DFT on slabs in VASP 6.6.1, with no zero-point terms. A learned potential proposed the structures, r²SCAN+rVV10 converged them, and any other method is a single point on those. Where 17 saddles from the same search were set against experiments, mostly for small molecules on silicon and metals, r²SCAN+rVV10's energy from the gas was off by 0.38 eV on average (70% of their mean size), and too low in 16. Against seven measured activation energies of eliminations from silanes, halodisilanes and germanes in the gas, r²SCAN+rVV10 with zero-point terms was off by 0.18 eV on average (8%), and missed our mark on the changes between like reactions (0.28 eV off, or about 100% of their mean size). On those molecules ωB97M-V (7%) and CCSD(T) (5%) met our marks. The highest step of one atom's removal didn't predict the measured activation energies of eight whole etches of Si and SiO₂, and missed our mark. Three of those, all by halogens or their atoms, had a stage for which no path to a stable product was found, and the other five were off by 0.8 eV on average (about 80%). These checks, and any counts of repeated searches, are from calculations in our DFT code, another code. The quickest 26 of 28 steps that were searched afresh in both codes had the same sort of outcome, though in one a search found only a part of the path. Their r²SCAN+rVV10 barriers and other energies differed by a mean 0.018 eV (under 2%), and by at most 0.05 eV but for two reaction energies (0.13 and 0.28 eV), whose searches probably found different products. The other 2 weren't compared. RPBE has no dispersion term, so can put a state that dispersion binds, as it does a large adsorbed molecule, far too high. The methods' agreement is therefore also counted without it. A value “on a cluster” is a hybrid's on the slab, corrected to the named method on a cluster that is cut from it, and so isn't independent of that hybrid's."}, {"for": ["2, (*Si)SiCl₃, bond to *Si (a back bond)"], "about": "Plane-wave PAW DFT on slabs in VASP 6.6.1, with no zero-point terms. A learned potential proposed the structures, r²SCAN+rVV10 converged them, and any other method is a single point on those. Where 17 saddles from the same search were set against experiments, mostly for small molecules on silicon and metals, r²SCAN+rVV10's energy from the gas was off by 0.38 eV on average (70% of their mean size), and too low in 16. Against seven measured activation energies of eliminations from silanes, halodisilanes and germanes in the gas, r²SCAN+rVV10 with zero-point terms was off by 0.18 eV on average (8%), and missed our mark on the changes between like reactions (0.28 eV off, or about 100% of their mean size). On those molecules ωB97M-V (7%) and CCSD(T) (5%) met our marks. The highest step of one atom's removal didn't predict the measured activation energies of eight whole etches of Si and SiO₂, and missed our mark. Three of those, all by halogens or their atoms, had a stage for which no path to a stable product was found, and the other five were off by 0.8 eV on average (about 80%). These checks, and any counts of repeated searches, are from calculations in our DFT code, another code. The quickest 26 of 28 steps that were searched afresh in both codes had the same sort of outcome, though in one a search found only a part of the path. Their r²SCAN+rVV10 barriers and other energies differed by a mean 0.018 eV (under 2%), and by at most 0.05 eV but for two reaction energies (0.13 and 0.28 eV), whose searches probably found different products. The other 2 weren't compared. RPBE has no dispersion term, so can put a state that dispersion binds, as it does a large adsorbed molecule, far too high. The methods' agreement is therefore also counted without it."}]}, {"quantity": "the adsorption energy, in eV", "methods_and_checks": [{"for": ["0, (*Si)(*SiH)₂SiCl, bond to *Si (a back bond)", "0, (*Si)(*SiH)₂SiCl, bond to *SiH (a chain bond)", "1, (*Si)(*SiH)SiCl₂, bond to *Si (a back bond)", "1, (*Si)(*SiH)SiCl₂, bond to *SiH (a chain bond)"], "about": "Plane-wave PAW DFT on slabs in VASP 6.6.1, with no zero-point terms. A learned potential proposed the structures, r²SCAN+rVV10 converged them, and any other method is a single point on those. Where 17 saddles from the same search were set against experiments, mostly for small molecules on silicon and metals, r²SCAN+rVV10's energy from the gas was off by 0.38 eV on average (70% of their mean size), and too low in 16. Against seven measured activation energies of eliminations from silanes, halodisilanes and germanes in the gas, r²SCAN+rVV10 with zero-point terms was off by 0.18 eV on average (8%), and missed our mark on the changes between like reactions (0.28 eV off, or about 100% of their mean size). On those molecules ωB97M-V (7%) and CCSD(T) (5%) met our marks. The highest step of one atom's removal didn't predict the measured activation energies of eight whole etches of Si and SiO₂, and missed our mark. Three of those, all by halogens or their atoms, had a stage for which no path to a stable product was found, and the other five were off by 0.8 eV on average (about 80%). These checks, and any counts of repeated searches, are from calculations in our DFT code, another code. The quickest 26 of 28 steps that were searched afresh in both codes had the same sort of outcome, though in one a search found only a part of the path. Their r²SCAN+rVV10 barriers and other energies differed by a mean 0.018 eV (under 2%), and by at most 0.05 eV but for two reaction energies (0.13 and 0.28 eV), whose searches probably found different products. The other 2 weren't compared. RPBE has no dispersion term, so can put a state that dispersion binds, as it does a large adsorbed molecule, far too high. The methods' agreement is therefore also counted without it. A value “on a cluster” is a hybrid's on the slab, corrected to the named method on a cluster that is cut from it, and so isn't independent of that hybrid's."}, {"for": ["2, (*Si)SiCl₃, bond to *Si (a back bond)"], "about": "Plane-wave PAW DFT on slabs in VASP 6.6.1, with no zero-point terms. A learned potential proposed the structures, r²SCAN+rVV10 converged them, and any other method is a single point on those. Where 17 saddles from the same search were set against experiments, mostly for small molecules on silicon and metals, r²SCAN+rVV10's energy from the gas was off by 0.38 eV on average (70% of their mean size), and too low in 16. Against seven measured activation energies of eliminations from silanes, halodisilanes and germanes in the gas, r²SCAN+rVV10 with zero-point terms was off by 0.18 eV on average (8%), and missed our mark on the changes between like reactions (0.28 eV off, or about 100% of their mean size). On those molecules ωB97M-V (7%) and CCSD(T) (5%) met our marks. The highest step of one atom's removal didn't predict the measured activation energies of eight whole etches of Si and SiO₂, and missed our mark. Three of those, all by halogens or their atoms, had a stage for which no path to a stable product was found, and the other five were off by 0.8 eV on average (about 80%). These checks, and any counts of repeated searches, are from calculations in our DFT code, another code. The quickest 26 of 28 steps that were searched afresh in both codes had the same sort of outcome, though in one a search found only a part of the path. Their r²SCAN+rVV10 barriers and other energies differed by a mean 0.018 eV (under 2%), and by at most 0.05 eV but for two reaction energies (0.13 and 0.28 eV), whose searches probably found different products. The other 2 weren't compared. RPBE has no dispersion term, so can put a state that dispersion binds, as it does a large adsorbed molecule, far too high. The methods' agreement is therefore also counted without it."}], "members": [{"member": "0, (*Si)(*SiH)₂SiCl, bond to *Si (a back bond)", "r²SCAN+rVV10": -0.17, "CCSD(T) on a cluster": -0.17, "HSE06-D3(BJ)": -0.2, "rev-vdW-DF2": -0.18, "RPBE": 0.0, "ωB97M-V on a cluster": -0.17}, {"member": "0, (*Si)(*SiH)₂SiCl, bond to *SiH (a chain bond)", "r²SCAN+rVV10": -0.2, "CCSD(T) on a cluster": -0.18, "HSE06-D3(BJ)": -0.22, "rev-vdW-DF2": -0.2, "RPBE": 0.01, "ωB97M-V on a cluster": -0.19}, {"member": "1, (*Si)(*SiH)SiCl₂, bond to *Si (a back bond)", "note": "Earlier steps pressed their atoms into a tight place, and the value includes the relief of any strain there.", "r²SCAN+rVV10": -0.25, "CCSD(T) on a cluster": -0.22, "HSE06-D3(BJ)": -0.26, "rev-vdW-DF2": -0.24, "RPBE": 0.03, "ωB97M-V on a cluster": -0.22}, {"member": "1, (*Si)(*SiH)SiCl₂, bond to *SiH (a chain bond)", "note": "Earlier steps pressed their atoms into a tight place, and the value includes the relief of any strain there.", "r²SCAN+rVV10": -0.25, "CCSD(T) on a cluster": -0.22, "HSE06-D3(BJ)": -0.26, "rev-vdW-DF2": -0.24, "RPBE": 0.03, "ωB97M-V on a cluster": -0.22}, {"member": "2, (*Si)SiCl₃, bond to *Si (a back bond)", "note": "Its own record lists a doubt. Earlier steps left its group in a pit, and the value includes the relief of any strain there.", "r²SCAN+rVV10": -0.24, "HSE06-D3(BJ)": -0.25, "rev-vdW-DF2": -0.23, "RPBE": 0.06}], "agreement": {"margin": 0.03, "all methods but CCSD(T) on a cluster and RPBE and ωB97M-V on a cluster": {"on_each_member's_sign": {"agree": 5, "disagree": 0}, "on_each_pair's_order": {"agree": 5, "disagree": 0, "too_close_to_tell": 5}}, "all methods": {"on_each_member's_sign": {"agree": 0, "disagree": 1, "too_close_to_tell": 4}, "on_each_pair's_order": {"agree": 0, "disagree": 2, "too_close_to_tell": 8}}, "HSE06-D3(BJ) against r²SCAN+rVV10": {"on_each_member's_sign": {"agree": 5, "disagree": 0}, "on_each_pair's_order": {"agree": 5, "disagree": 0, "too_close_to_tell": 5}, "mean_difference": -0.016, "mean_absolute_difference_as_percent_of_the_mean_size": 7.2, "mean_absolute_difference_in_changes_between_members_as_percent_of_their_mean_size": 23.8}, "rev-vdW-DF2 against r²SCAN+rVV10": {"on_each_member's_sign": {"agree": 5, "disagree": 0}, "on_each_pair's_order": {"agree": 5, "disagree": 0, "too_close_to_tell": 5}, "mean_difference": 0.004, "mean_absolute_difference_as_percent_of_the_mean_size": 3.6, "mean_absolute_difference_in_changes_between_members_as_percent_of_their_mean_size": 23.8}, "RPBE against r²SCAN+rVV10": {"on_each_member's_sign": {"agree": 0, "disagree": 1, "too_close_to_tell": 4}, "on_each_pair's_order": {"agree": 0, "disagree": 2, "too_close_to_tell": 8}, "mean_difference": 0.248, "mean_absolute_difference_as_percent_of_the_mean_size": 111.7, "mean_absolute_difference_in_changes_between_members_as_percent_of_their_mean_size": 157.1}, "CCSD(T) on a cluster against r²SCAN+rVV10": {"on_each_member's_sign": {"agree": 4, "disagree": 0}, "on_each_pair's_order": {"agree": 4, "disagree": 0, "too_close_to_tell": 2}, "mean_difference": 0.02, "mean_absolute_difference_as_percent_of_the_mean_size": 9.2, "mean_absolute_difference_in_changes_between_members_as_percent_of_their_mean_size": 34.5}, "ωB97M-V on a cluster against r²SCAN+rVV10": {"on_each_member's_sign": {"agree": 4, "disagree": 0}, "on_each_pair's_order": {"agree": 2, "disagree": 0, "too_close_to_tell": 4}, "mean_difference": 0.0175, "mean_absolute_difference_as_percent_of_the_mean_size": 8.0, "mean_absolute_difference_in_changes_between_members_as_percent_of_their_mean_size": 37.9}}}, {"quantity": "the reaction energy, in eV", "methods_and_checks": [{"for": ["0, (*Si)(*SiH)₂SiCl, bond to *Si (a back bond)", "0, (*Si)(*SiH)₂SiCl, bond to *SiH (a chain bond)", "1, (*Si)(*SiH)SiCl₂, bond to *Si (a back bond)", "1, (*Si)(*SiH)SiCl₂, bond to *SiH (a chain bond)"], "about": "Plane-wave PAW DFT on slabs in VASP 6.6.1, with no zero-point terms. A learned potential proposed the structures, r²SCAN+rVV10 converged them, and any other method is a single point on those. Where 17 saddles from the same search were set against experiments, mostly for small molecules on silicon and metals, r²SCAN+rVV10's energy from the gas was off by 0.38 eV on average (70% of their mean size), and too low in 16. Against seven measured activation energies of eliminations from silanes, halodisilanes and germanes in the gas, r²SCAN+rVV10 with zero-point terms was off by 0.18 eV on average (8%), and missed our mark on the changes between like reactions (0.28 eV off, or about 100% of their mean size). On those molecules ωB97M-V (7%) and CCSD(T) (5%) met our marks. The highest step of one atom's removal didn't predict the measured activation energies of eight whole etches of Si and SiO₂, and missed our mark. Three of those, all by halogens or their atoms, had a stage for which no path to a stable product was found, and the other five were off by 0.8 eV on average (about 80%). These checks, and any counts of repeated searches, are from calculations in our DFT code, another code. The quickest 26 of 28 steps that were searched afresh in both codes had the same sort of outcome, though in one a search found only a part of the path. Their r²SCAN+rVV10 barriers and other energies differed by a mean 0.018 eV (under 2%), and by at most 0.05 eV but for two reaction energies (0.13 and 0.28 eV), whose searches probably found different products. The other 2 weren't compared. RPBE has no dispersion term, so can put a state that dispersion binds, as it does a large adsorbed molecule, far too high. The methods' agreement is therefore also counted without it. A value “on a cluster” is a hybrid's on the slab, corrected to the named method on a cluster that is cut from it, and so isn't independent of that hybrid's."}, {"for": ["2, (*Si)SiCl₃, bond to *Si (a back bond)"], "about": "Plane-wave PAW DFT on slabs in VASP 6.6.1, with no zero-point terms. A learned potential proposed the structures, r²SCAN+rVV10 converged them, and any other method is a single point on those. Where 17 saddles from the same search were set against experiments, mostly for small molecules on silicon and metals, r²SCAN+rVV10's energy from the gas was off by 0.38 eV on average (70% of their mean size), and too low in 16. Against seven measured activation energies of eliminations from silanes, halodisilanes and germanes in the gas, r²SCAN+rVV10 with zero-point terms was off by 0.18 eV on average (8%), and missed our mark on the changes between like reactions (0.28 eV off, or about 100% of their mean size). On those molecules ωB97M-V (7%) and CCSD(T) (5%) met our marks. The highest step of one atom's removal didn't predict the measured activation energies of eight whole etches of Si and SiO₂, and missed our mark. Three of those, all by halogens or their atoms, had a stage for which no path to a stable product was found, and the other five were off by 0.8 eV on average (about 80%). These checks, and any counts of repeated searches, are from calculations in our DFT code, another code. The quickest 26 of 28 steps that were searched afresh in both codes had the same sort of outcome, though in one a search found only a part of the path. Their r²SCAN+rVV10 barriers and other energies differed by a mean 0.018 eV (under 2%), and by at most 0.05 eV but for two reaction energies (0.13 and 0.28 eV), whose searches probably found different products. The other 2 weren't compared. RPBE has no dispersion term, so can put a state that dispersion binds, as it does a large adsorbed molecule, far too high. The methods' agreement is therefore also counted without it."}], "members": [{"member": "0, (*Si)(*SiH)₂SiCl, bond to *Si (a back bond)", "r²SCAN+rVV10": -0.46, "CCSD(T) on a cluster": -0.39, "HSE06-D3(BJ)": -0.36, "rev-vdW-DF2": -0.44, "RPBE": -0.1, "ωB97M-V on a cluster": -0.5}, {"member": "0, (*Si)(*SiH)₂SiCl, bond to *SiH (a chain bond)", "r²SCAN+rVV10": 0.86, "CCSD(T) on a cluster": 0.89, "HSE06-D3(BJ)": 0.83, "rev-vdW-DF2": 0.83, "RPBE": 1.52, "ωB97M-V on a cluster": 0.76}, {"member": "1, (*Si)(*SiH)SiCl₂, bond to *Si (a back bond)", "note": "Earlier steps pressed their atoms into a tight place, and the value includes the relief of any strain there.", "r²SCAN+rVV10": -2.01, "CCSD(T) on a cluster": -1.94, "HSE06-D3(BJ)": -1.78, "rev-vdW-DF2": -1.85, "RPBE": -1.89, "ωB97M-V on a cluster": -2.01}, {"member": "1, (*Si)(*SiH)SiCl₂, bond to *SiH (a chain bond)", "note": "Earlier steps pressed their atoms into a tight place, and the value includes the relief of any strain there.", "r²SCAN+rVV10": 0.38, "CCSD(T) on a cluster": 0.5, "HSE06-D3(BJ)": 0.44, "rev-vdW-DF2": 0.42, "RPBE": 1.02, "ωB97M-V on a cluster": 0.41}, {"member": "2, (*Si)SiCl₃, bond to *Si (a back bond)", "note": "Its own record lists a doubt. Earlier steps left its group in a pit, and the value includes the relief of any strain there.", "r²SCAN+rVV10": -3.18, "HSE06-D3(BJ)": -2.77, "rev-vdW-DF2": -2.9, "RPBE": -4.15}], "agreement": {"margin": 0.03, "all methods but CCSD(T) on a cluster and RPBE and ωB97M-V on a cluster": {"on_each_member's_sign": {"agree": 5, "disagree": 0}, "on_each_pair's_order": {"agree": 10, "disagree": 0}}, "all methods": {"on_each_member's_sign": {"agree": 5, "disagree": 0}, "on_each_pair's_order": {"agree": 10, "disagree": 0}}, "HSE06-D3(BJ) against r²SCAN+rVV10": {"on_each_member's_sign": {"agree": 5, "disagree": 0}, "on_each_pair's_order": {"agree": 10, "disagree": 0}, "mean_difference": 0.154, "mean_absolute_difference_as_percent_of_the_mean_size": 12.0, "mean_absolute_difference_in_changes_between_members_as_percent_of_their_mean_size": 10.0}, "rev-vdW-DF2 against r²SCAN+rVV10": {"on_each_member's_sign": {"agree": 5, "disagree": 0}, "on_each_pair's_order": {"agree": 10, "disagree": 0}, "mean_difference": 0.094, "mean_absolute_difference_as_percent_of_the_mean_size": 7.7, "mean_absolute_difference_in_changes_between_members_as_percent_of_their_mean_size": 7.3}, "RPBE against r²SCAN+rVV10": {"on_each_member's_sign": {"agree": 5, "disagree": 0}, "on_each_pair's_order": {"agree": 10, "disagree": 0}, "mean_difference": 0.162, "mean_absolute_difference_as_percent_of_the_mean_size": 39.9, "mean_absolute_difference_in_changes_between_members_as_percent_of_their_mean_size": 36.1}, "CCSD(T) on a cluster against r²SCAN+rVV10": {"on_each_member's_sign": {"agree": 4, "disagree": 0}, "on_each_pair's_order": {"agree": 6, "disagree": 0}, "mean_difference": 0.0725, "mean_absolute_difference_as_percent_of_the_mean_size": 7.8, "mean_absolute_difference_in_changes_between_members_as_percent_of_their_mean_size": 2.9}, "ωB97M-V on a cluster against r²SCAN+rVV10": {"on_each_member's_sign": {"agree": 4, "disagree": 0}, "on_each_pair's_order": {"agree": 6, "disagree": 0}, "mean_difference": -0.0275, "mean_absolute_difference_as_percent_of_the_mean_size": 4.6, "mean_absolute_difference_in_changes_between_members_as_percent_of_their_mean_size": 4.6}}}]}